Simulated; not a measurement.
{"material": "amorphous SiO₂/largely crystalline HfO₂ with an oxide layer of 50% Ce and 50% Ti", "family": "dipole layers between amorphous silica and largely crystalline hafnia", "design": {"dopant": "Ti", "codopant": "Ce", "share": 50}, "added_cations_1e14_per_cm2": {"Ce": 3.63, "Ti": 3.63}, "method": "Learned potentials made this structure. NEP89 quenched the two films, and PET-MAD relaxed them, and then, with every mass set to 25 u, melted the middle of the stack at 5000 K, held it at 3200 K for 4.5 ps, cooled it to 1400 K in 9 ps and then to 100 K, and relaxed it. r²SCAN at 500 eV (PAW, Γ point, dipole correction) then relaxed it for up to 12 steps, towards 0.12 eV/Å. Atoms tagged 0 stayed where the potentials put them, and those tagged 2 moved as one body. The undoped stacks' and crystalline oxides' values were calculated beforehand in the DFT code, with the same PAW files. A threshold shift is the vacuum step of a blank, which is the same stack with a layer of HfO₂, less this stack's.", "check_against_measurements": "This method missed its check: for six elements, differences between mean shifts were 0.32 V off, where 0.25 was allowed and predicting no change gives 0.44. That supports a large change's direction, and not its size. The other quantities are unchecked. No measured shift was compared for Ce. Measured with Ti alone, in other stacks: about +0.25 V for 1 nm of its oxide (Maeng et al., Applied Physics Letters 96, 082905, 2010).", "limits": "There is no silicon channel, gate metal or fixed charge, and the layer was put at the interface by hand. The potentials have no explicit long-range electrostatics. PET-MAD's energies favour large dipoles more than r²SCAN's do, so it probably exaggerates differences between layers. The slab's free faces can set its gap. The melt's height is fixed by an assumed volume for each oxide, which the added thickness mostly repeats.", "note": "This is one small glass. Its step scatters from glass to glass by 0.6 to 1.2 V, depending on the layer, so only the mean of many is a prediction. A state's shares are as the DFT code divides it among the atoms, and another division would give other shares.", "zero_of_the_shifts": "The blank only adds HfO₂ to HfO₂, which should shift nothing, yet its vacuum step lies 0.26 ± 0.05 V from that of the stack with no layer, for an unknown cause. So the zero of these shifts is unsure by about that much, and those from the blank were mostly more negative than the measured ones.", "threshold_shift_of_all_cells_V": {"mean": -0.348, "standard_error": 0.055, "cells": 124, "mean_from_the_stack_with_no_layer": -0.085}, "r2SCAN": {"vacuum_step_hafnia_less_silica_eV": -0.729, "slab_gap_eV": 0.989, "highest_filled_state_shares": {"O": 0.94, "Si": 0.0, "Hf": 0.05, "Ce": 0.0, "Ti": 0.01}, "lowest_empty_state_shares": {"O": 0.04, "Si": 0.0, "Hf": 0.0, "Ce": 0.96, "Ti": 0.0}, "threshold_shift_V": -1.101, "largest_force_left_eV_per_angstrom": 0.08, "dopants": {"Ce": {"effective_coordination_number": 5.17, "oxygen_bond_angstrom": 2.234, "share_of_its_oxygens_on_Si": 0.45, "share_of_its_oxygens_on_Hf": 0.55}, "Ti": {"effective_coordination_number": 4.97, "oxygen_bond_angstrom": 1.905, "share_of_its_oxygens_on_Si": 0.33, "share_of_its_oxygens_on_Hf": 0.61}}, "Si_O_Si_bridges": 41, "oxygens_on_one_Si": 14, "O_O_bonds": 0}, "structure_from_the_learned_potentials": {"cell_angstrom": [10.5, 10.5, 29.0], "elements": "O O Si O O Si O O O O Si Si O Si O O Si Si Si O Si O O O Si Si O O O O Si Si O O O O Si O O O O O Si O Si Si O Si O O O O Si O O O O O O O O Si O Si Si Si O O Si O O O O O Hf O O O O O O Hf Hf Hf Hf O Hf Hf O O O O O O O Hf O Hf O O O O O O Hf O Hf Hf O O Hf O Hf O O O O O Hf Hf Hf O O Hf O O O Hf O O O Hf Hf O O Hf O O O O Hf Hf O O O O O O Ce O O Ti Ce Ce O O O O O Ti O O O O Ti Ti O Ce", "tags": "100111001101111001110010100101000110100000010100001100010110011111110101211221212111122111112222212112211222112221221111111122221112212212112222111111111111111111111111", "positions_angstrom": [[10.426, 6.57, 9.099], [4.109, 6.675, 7.288], [1.584, 4.051, 7.812], [9.479, 1.033, 10.341], [6.66, 5.928, 11.127], [10.438, 5.155, 9.869], [2.352, 7.379, 5.535], [8.678, 5.124, 7.429], [1.999, 1.17, 9.299], [9.252, 4.005, 9.555], [1.629, 8.667, 6.256], [6.806, 5.848, 12.736], [3.678, 9.493, 9.728], [0.813, 7.956, 9.205], [4.659, 10.462, 15.311], [1.655, 8.47, 7.882], [7.398, 9.168, 8.345], [7.646, 7.868, 14.598], [9.234, 9.958, 10.561], [3.959, 2.468, 15.391], [3.836, 0.393, 6.113], [2.869, 3.189, 7.344], [9.253, 8.127, 14.337], [0.127, 3.354, 7.647], [3.38, 8.212, 10.665], [7.943, 5.652, 6.065], [7.91, 9.407, 5.245], [10.363, 9.108, 9.77], [6.96, 10.434, 7.424], [4.409, 6.974, 10.432], [5.672, 6.67, 7.708], [6.789, 10.482, 5.804], [5.194, 10.15, 5.563], [1.926, 7.589, 10.316], [9.774, 2.816, 15.859], [5.534, 3.272, 6.47], [9.832, 9.495, 13.66], [0.074, 8.82, 5.768], [6.182, 8.06, 8.404], [6.534, 6.389, 6.377], [7.602, 4.289, 5.192], [2.514, 9.981, 5.862], [3.943, 3.288, 6.114], [3.206, 8.793, 12.212], [9.007, 8.393, 5.97], [2.15, 9.906, 12.804], [3.984, 0.674, 7.719], [2.973, 6.073, 6.282], [8.116, 2.613, 7.095], [3.692, 1.853, 5.36], [4.928, 1.785, 13.074], [1.38, 4.394, 9.451], [9.042, 3.619, 7.943], [3.614, 4.779, 5.46], [7.008, 1.477, 5.159], [2.605, 0.285, 17.672], [8.846, 6.849, 5.418], [10.309, 5.336, 11.462], [8.268, 2.531, 17.896], [8.65, 8.45, 7.569], [5.913, 5.393, 8.676], [3.492, 0.55, 9.248], [7.814, 9.561, 9.847], [9.629, 4.593, 12.76], [4.17, 1.197, 14.368], [5.359, 5.627, 10.245], [9.235, 9.602, 12.153], [4.681, 4.272, 10.765], [7.038, 2.917, 5.929], [10.321, 3.115, 12.902], [1.665, 5.462, 7.034], [0.999, 7.617, 16.389], [0.531, 5.905, 23.834], [6.723, 1.512, 16.068], [3.1, 4.22, 19.605], [8.171, 7.646, 21.826], [5.45, 0.65, 22.021], [0.969, 9.072, 13.641], [8.215, 2.394, 23.78], [1.331, 0.212, 11.721], [0.525, 2.405, 23.839], [0.885, 3.534, 14.767], [1.756, 7.916, 20.007], [0.34, 6.041, 17.81], [4.827, 7.576, 18.992], [0.524, 9.407, 23.841], [6.923, 4.145, 23.407], [8.666, 7.625, 19.6], [9.528, 0.236, 14.618], [2.761, 0.444, 13.895], [7.647, 10.357, 17.751], [6.802, 7.448, 18.943], [8.171, 4.143, 21.822], [8.215, 9.391, 23.786], [5.45, 4.15, 22.017], [1.673, 7.656, 23.412], [0.2, 0.653, 22.023], [6.212, 2.75, 17.837], [2.921, 7.662, 21.825], [6.788, 4.563, 18.835], [9.575, 2.313, 20.225], [8.171, 0.642, 21.827], [5.45, 7.654, 22.019], [6.852, 2.08, 19.761], [3.247, 0.474, 19.669], [0.198, 7.655, 22.025], [4.335, 2.401, 22.306], [6.921, 7.646, 23.41], [5.528, 5.252, 13.527], [0.109, 7.772, 18.989], [1.671, 0.655, 23.415], [8.22, 5.89, 23.78], [9.586, 2.4, 22.309], [1.591, 2.246, 16.172], [5.774, 2.399, 23.834], [2.966, 9.407, 23.785], [1.906, 2.692, 18.618], [10.257, 5.263, 14.094], [8.486, 3.942, 19.668], [8.703, 1.142, 16.237], [6.936, 5.939, 17.304], [9.226, 5.811, 20.278], [3.354, 7.27, 15.115], [8.396, 0.828, 19.473], [2.922, 4.153, 21.821], [2.972, 5.905, 23.776], [2.969, 2.408, 23.783], [9.588, 5.899, 22.308], [5.016, 9.039, 17.445], [7.357, 6.599, 15.499], [4.24, 5.926, 20.125], [9.584, 9.402, 22.312], [6.92, 0.645, 23.412], [2.872, 7.885, 18.385], [5.778, 5.899, 23.831], [4.338, 5.902, 22.303], [10.093, 4.194, 18.377], [0.2, 4.15, 22.023], [1.671, 5.649, 19.347], [1.659, 9.823, 20.062], [1.676, 4.153, 23.41], [4.334, 9.403, 22.31], [5.773, 9.398, 23.838], [2.921, 0.659, 21.828], [9.049, 9.494, 20.197], [2.552, 2.766, 11.875], [4.806, 1.26, 17.901], [3.894, 2.384, 20.24], [0.79, 2.061, 10.81], [7.076, 7.406, 13.144], [6.266, 4.246, 16.314], [3.215, 2.137, 17.173], [2.997, 9.007, 16.465], [4.458, 4.997, 15.347], [4.062, 3.759, 17.794], [7.059, 9.214, 15.293], [8.052, 4.786, 12.873], [4.98, 6.41, 17.299], [1.061, 4.973, 16.264], [6.126, 10.205, 16.559], [4.376, 9.365, 20.148], [10.083, 0.921, 17.834], [4.45, 1.443, 10.214], [2.503, 4.73, 14.214], [4.265, 2.654, 11.543], [0.251, 2.604, 17.622], [8.858, 6.508, 17.766], [1.362, 6.708, 14.585]]}, "structure_after_r2SCAN": {"cell_angstrom": [10.5, 10.5, 29.0], "elements": "O O Si O O Si O O O O Si Si O Si O O Si Si Si O Si O O O Si Si O O O O Si Si O O O O Si O O O O O Si O Si Si O Si O O O O Si O O O O O O O O Si O Si Si Si O O Si O O O O O Hf O O O O O O Hf Hf Hf Hf O Hf Hf O O O O O O O Hf O Hf O O O O O O Hf O Hf Hf O O Hf O Hf O O O O O Hf Hf Hf O O Hf O O O Hf O O O Hf Hf O O Hf O O O O Hf Hf O O O O O O Ce O O Ti Ce Ce O O O O O Ti O O O O Ti Ti O Ce", "tags": "100111001101111001110010100101000110100000010100001100010110011111110101211221212111122111112222212112211222112221221111111122221112212212112222111111111111111111111111", "positions_angstrom": [[10.503, 6.525, 9.169], [4.109, 6.675, 7.288], [1.584, 4.051, 7.812], [9.562, 0.96, 10.477], [6.801, 5.751, 11.112], [10.505, 5.086, 9.9], [2.352, 7.379, 5.535], [8.678, 5.124, 7.429], [2.044, 1.028, 9.334], [9.273, 4.001, 9.557], [1.629, 8.667, 6.256], [7.042, 5.672, 12.71], [3.806, 9.405, 9.653], [0.885, 7.919, 9.225], [5.078, 10.22, 15.24], [1.655, 8.47, 7.882], [7.398, 9.168, 8.345], [7.983, 7.647, 14.547], [9.301, 9.875, 10.579], [4.396, 2.216, 15.368], [3.836, 0.393, 6.113], [2.869, 3.189, 7.344], [9.586, 7.847, 14.238], [0.127, 3.354, 7.647], [3.527, 8.146, 10.621], [7.943, 5.652, 6.065], [7.91, 9.407, 5.245], [10.425, 9.075, 9.742], [6.96, 10.434, 7.424], [4.525, 6.884, 10.455], [5.672, 6.67, 7.708], [6.789, 10.482, 5.804], [5.194, 10.15, 5.563], [2.039, 7.576, 10.308], [10.266, 2.484, 15.835], [5.534, 3.272, 6.47], [10.14, 9.225, 13.572], [0.074, 8.82, 5.768], [6.182, 8.06, 8.404], [6.534, 6.389, 6.377], [7.602, 4.289, 5.192], [2.514, 9.981, 5.862], [3.943, 3.288, 6.114], [3.477, 8.729, 12.16], [9.007, 8.393, 5.97], [2.398, 9.774, 12.807], [3.984, 0.674, 7.719], [2.973, 6.073, 6.282], [8.116, 2.613, 7.095], [3.692, 1.853, 5.36], [5.169, 1.56, 12.99], [1.435, 4.33, 9.45], [9.042, 3.619, 7.943], [3.614, 4.779, 5.46], [7.008, 1.477, 5.159], [3.118, -0.009, 17.62], [8.846, 6.849, 5.418], [10.517, 5.183, 11.505], [8.83, 2.206, 17.86], [8.65, 8.45, 7.569], [5.913, 5.393, 8.676], [3.557, 0.47, 9.25], [7.868, 9.542, 9.844], [9.884, 4.431, 12.822], [4.521, 0.947, 14.331], [5.455, 5.532, 10.265], [9.404, 9.38, 12.131], [4.753, 4.182, 10.767], [7.038, 2.917, 5.929], [10.543, 2.936, 12.91], [1.665, 5.462, 7.034], [1.51, 7.384, 16.313], [1.169, 5.549, 23.762], [7.214, 1.269, 16.04], [3.654, 3.876, 19.584], [8.809, 7.29, 21.754], [6.089, 0.295, 21.949], [1.27, 8.796, 13.534], [8.854, 2.038, 23.708], [1.522, 0.121, 11.803], [1.164, 2.049, 23.768], [1.281, 3.296, 14.728], [2.293, 7.548, 19.988], [0.869, 5.72, 17.78], [5.365, 7.249, 18.941], [1.162, 9.052, 23.769], [7.561, 3.789, 23.335], [9.209, 7.282, 19.543], [9.956, -0.026, 14.543], [3.058, 0.225, 13.948], [8.082, 10.074, 17.711], [7.345, 7.132, 18.848], [8.809, 3.787, 21.75], [8.853, 9.035, 23.714], [6.088, 3.794, 21.945], [2.311, 7.3, 23.34], [0.839, 0.297, 21.952], [6.745, 2.442, 17.814], [3.559, 7.306, 21.753], [7.37, 4.249, 18.772], [10.182, 1.959, 20.128], [8.809, 0.286, 21.756], [6.088, 7.298, 21.947], [7.435, 1.78, 19.721], [3.849, 0.133, 19.614], [0.836, 7.299, 21.953], [4.973, 2.045, 22.235], [7.56, 7.29, 23.338], [5.803, 5.031, 13.523], [0.66, 7.442, 18.938], [2.309, 0.299, 23.343], [8.858, 5.534, 23.709], [10.224, 2.044, 22.237], [2.078, 2.071, 16.187], [6.412, 2.043, 23.762], [3.605, 9.051, 23.713], [2.438, 2.329, 18.634], [10.592, 5.032, 14.145], [9.049, 3.593, 19.612], [9.169, 0.826, 16.196], [7.468, 5.634, 17.248], [9.828, 5.47, 20.196], [3.799, 6.976, 15.074], [8.951, 0.479, 19.418], [3.56, 3.798, 21.749], [3.61, 5.55, 23.704], [3.607, 2.053, 23.711], [10.226, 5.544, 22.236], [5.484, 8.716, 17.367], [7.736, 6.369, 15.446], [4.828, 5.57, 20.056], [10.222, 9.046, 22.24], [7.558, 0.29, 23.34], [3.403, 7.529, 18.346], [6.416, 5.543, 23.759], [4.977, 5.546, 22.231], [10.654, 3.865, 18.302], [0.838, 3.794, 21.951], [2.231, 5.302, 19.294], [2.28, 9.448, 20.031], [2.314, 3.797, 23.338], [4.972, 9.047, 22.238], [6.411, 9.043, 23.766], [3.559, 0.304, 21.756], [9.618, 9.145, 20.12], [2.72, 2.61, 11.96], [5.349, 0.916, 17.842], [4.51, 2.038, 20.168], [0.913, 1.946, 10.867], [7.316, 7.224, 13.122], [6.748, 3.957, 16.264], [3.696, 1.82, 17.16], [3.446, 8.665, 16.442], [4.884, 4.71, 15.406], [4.59, 3.422, 17.766], [7.476, 9.017, 15.242], [8.311, 4.649, 12.875], [5.477, 6.071, 17.254], [1.556, 4.756, 16.165], [6.54, 9.98, 16.544], [5.006, 9.04, 20.073], [10.575, 0.526, 17.757], [4.528, 1.36, 10.197], [2.893, 4.476, 14.124], [4.417, 2.538, 11.56], [0.744, 2.228, 17.636], [9.399, 6.174, 17.682], [1.806, 6.441, 14.48]]}, "run_times": ["melt and quench of 2 cells with the learned potential PET-MAD, 64 runs (168 atoms): 2,435 to 5,540 s each on 4 vCPUs (AMD EPYC, Intel Xeon).", "r²SCAN relaxation, 128 runs (168 atoms): 388 to 6,854 s each on 16 vCPUs (AMD EPYC, Intel Xeon).", "HSE06 single point, 3 runs (168 atoms): 588 to 840 s each on 16 vCPUs (AMD EPYC)."]}